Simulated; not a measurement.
{"formula": "Cs2Hg6S7", "space_group": "P4_2nm", "property": "the band gap in the modified Becke–Johnson potential, a semilocal stand-in for a hybrid", "method": {"name": "the mBJ potential, starting from the crystal as relaxed in r²SCAN+rVV10", "program": "VASP 6.6.1", "run_in": "mBJ", "in_general": "Tran and Blaha's potential (2009) is made for gaps. It is self-consistent on the ground state's structure and magnetic order, without spin–orbit coupling. In our tests against measured gaps, it erred by 0.2 eV without bias for 29 common s–p semiconductors, where r²SCAN was 0.55 too low. mBJ averaged 0.7 too low for wide-gap insulators, 0.4 for empty d shells and 1.3 for copper(I). Open d shells can be far off. VASP gives the potential and its levels, and our own scripts find the band edges.", "caveats": ["The authors of mBJ fitted its two parameters to the measured band gaps of 23 solids, and this crystal may have been among them."]}, "structure": {"cell": {"a": 14.006, "c": 4.173}, "sites": [["Cs", "4c", 0.1694, 0.1694, 0], ["Hg", "4c", 0.4014, 0.4014, 0.1083], ["Hg", "8d", 0.0749, 0.652, 0.0085], ["S", "2a", 0, 0, 0.284], ["S", "4c", 0.3163, 0.3163, 0.5061], ["S", "8d", 0.0205, 0.3062, 0.5077]], "relaxed_in": "r²SCAN+rVV10", "starting_structure": "a measured one from the Crystallography Open Database"}, "values": {"band_gap_in_mBJ_in_eV": 1.56, "excess_of_the_least_direct_gap_over_the_band_gap_in_mBJ_in_eV": 0}, "notes_on_the_results": {"notes": ["Band gap in mBJ, by VASP, on the structure that r²SCAN+rVV10 gave: 1.56 eV, direct, at Γ.", "The potential's strength c, which follows from the cell's mean of |∇ρ|/ρ, is 1.29. Becke and Johnson's own potential has c = 1.", "Band gap in r²SCAN+rVV10 itself, by our DFT code in the ground state: 0.97 eV, direct, at Γ."]}, "run_times": {"this_calculation": ["VASP, mBJ ground state and band-edge search (30 atoms, 20 k-points): 37 min on 16 vCPUs (AMD EPYC)."]}}